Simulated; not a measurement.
{"formula": "C13H16O", "space_group": "Cc", "property": "relaxed structure and formation energy", "method": {"name": "r²SCAN+rVV10", "program": "dft", "known_error": "On molecular and organic crystals with hydrogen in our tests, none with a Hubbard U, it put 14 formation energies 0.1 eV per atom below their measured enthalpies, and made volumes 5% too small, on average. Its competing phases and elements may have used any of our builds. Put on one zero, their energies agreed within 0.13 meV per atom in nine of ten, but about one magnetic run in fifty ended in another state."}, "notes": ["The hull is built from a list of measured and predicted phases of these elements, in the same method. Most of those were relaxed by a learned potential and then loosely by DFT, which in a few left the potential's cell as it was.", "The formation energy leaves out zero-point energy, which matters with so much hydrogen.", "The cohesive energy is relative to free atoms, and not to free molecules.", "An organic compound can lie far above the hull and still keep, since its bonds change only over high barriers.", "The groups are judged by their atoms' distances, and leave out bonds to metals.", "A label such as C1 counts that element's sites, in the structure's order.", "The formation energy is relative to graphite, H₂ molecules and O₂ molecules.", "Our list of phases has no other structure of this formula, so none was compared.", "In a crystal of molecules, the gap in r²SCAN+rVV10 was typically 35 to 45% narrower than by G₀W₀ in our tests."], "structure": {"cell": {"a": 6.865, "b": 28.14, "c": 5.243, "beta": 105.2}, "sites": [["C", "4a", 0, 0.049, 0], ["C", "4a", 0.0202, 0.2749, 0.9018], ["C", "4a", 0.038, 0.1413, 0.7486], ["C", "4a", 0.1562, 0.3105, 0.5703], ["C", "4a", 0.1488, 0.1314, 0.0386], ["C", "4a", 0.1734, 0.2778, 0.774], ["C", "4a", 0.1958, 0.0778, 0.0714], ["C", "4a", 0.321, 0.065, 0.3467], ["C", "4a", 0.3334, 0.1626, 0.1233], ["C", "4a", 0.3518, 0.1958, 0.3257], ["C", "4a", 0.3541, 0.4347, 0.2509], ["C", "4a", 0.3715, 0.3931, 0.137], ["C", "4a", 0.4891, 0.1598, 0.9973], ["H", "4a", 0.0326, 0.2498, 0.062], ["H", "4a", 0.035, 0.0113, 0.9844], ["H", "4a", 0.0466, 0.1401, 0.1615], ["H", "4a", 0.1485, 0.1401, 0.6309], ["H", "4a", 0.2723, 0.3129, 0.4652], ["H", "4a", 0.2323, 0.1991, 0.4253], ["H", "4a", 0.2298, 0.4584, 0.1615], ["H", "4a", 0.2266, 0.0672, 0.4859], ["H", "4a", 0.285, 0.0686, 0.9324], ["H", "4a", 0.304, 0.2546, 0.8337], ["H", "4a", 0.2632, 0.383, -0.0462], ["H", "4a", 0.4096, 0.004, 0.5194], ["H", "4a", 0.4483, 0.0895, 0.4127], ["H", "4a", 0.4279, 0.4489, 0.6641], ["H", "4a", 0.4809, 0.1343, 0.8392], ["H", "4a", 0.4803, 0.3222, 0.2269], ["O", "4a", 0.3947, 0.0175, 0.3438]], "relaxed_in": "r²SCAN+rVV10", "before_relaxation": {"source": "a measured one from the Crystallography Open Database", "space_group": "Cc", "cell": {"a": 7.104, "b": 28.784, "c": 5.444, "beta": 106.21}, "sites": [["C", "4a", 0, 0.0507, 0], ["C", "4a", 0.0081, 0.2778, 0.887], ["C", "4a", 0.0306, 0.141, 0.759], ["C", "4a", 0.1383, 0.3118, 0.5723], ["C", "4a", 0.1477, 0.1304, 0.0357], ["C", "4a", 0.1538, 0.2802, 0.767], ["C", "4a", 0.1915, 0.078, 0.0615], ["C", "4a", 0.3231, 0.0649, 0.3235], ["C", "4a", 0.3273, 0.1612, 0.118], ["C", "4a", 0.3469, 0.1935, 0.3133], ["C", "4a", 0.3532, 0.4324, 0.2649], ["C", "4a", 0.3678, 0.3923, 0.1561], ["C", "4a", 0.4771, 0.159, 0.9987], ["H", "4a", 0.016, 0.256, 0.023], ["H", "4a", 0.0295, 0.0186, 0.9805], ["H", "4a", 0.0638, 0.1365, 0.143], ["H", "4a", 0.121, 0.1397, 0.6571], ["H", "4a", 0.24, 0.3137, 0.4879], ["H", "4a", 0.244, 0.195, 0.3958], ["H", "4a", 0.2442, 0.4523, 0.1885], ["H", "4a", 0.251, 0.0685, 0.4476], ["H", "4a", 0.2594, 0.0693, 0.9389], ["H", "4a", 0.2651, 0.2599, 0.8169], ["H", "4a", 0.2708, 0.3827, 0.0035], ["H", "4a", 0.4152, 0.0031, 0.4877], ["H", "4a", 0.4354, 0.085, 0.3667], ["H", "4a", 0.447, 0.446, 0.6431], ["H", "4a", 0.4653, 0.1367, 0.8639], ["H", "4a", 0.4794, 0.3281, 0.2553], ["O", "4a", 0.3862, 0.0179, 0.3173]]}}, "values": {"formation_energy_eV_per_atom": -0.121, "energy_above_hull_meV_per_atom": 136, "cohesive_energy_eV_per_atom": 4.8, "band_gap_eV": 4.15, "gap_is_direct": false, "least_direct_gap_eV": 4.4, "density_g_per_cm3": 1.28, "volume_Å3_per_atom": 8.15, "magnetic_order": "none", "covalent_groups_of_non_metals_per_formula_unit": {"C13H16O": 1}, "dimensions_of_bonding": 0, "is_polar": true, "nearest_neighbours_Å": {"H–O": 0.98, "C–H": 1.08, "C–C": 1.33}, "neighbours": {"C1 and C3": "2 H at 1.09 to 1.10 Å (105° apart) and 2 C at 1.49 to 1.54 Å (C–C–C 113°)", "C2, C4, C6, C10 and C13": "1 H at 1.08 to 1.09 Å and 2 C at 1.39 to 1.40 Å (C–C–C 119 to 121°)", "C5 and C7": "1 H at 1.10 Å and 3 C at 1.51 to 1.54 Å", "C8": "2 H at 1.10 Å (108° apart), 1 O at 1.43 Å and 1 C at 1.52 Å (O–C–C 109°)", "C9": "3 C (2 at 1.40 and 1 at 1.51 Å)", "C11 and C12": "1 H at 1.09 Å and 2 C (1 at 1.33 and 1 at 1.49 to 1.50 Å) (C–C–C 123°)", "H1, H2, H3, H4, H5, H6, H7, H8, H9, H10, H11, H13, H14, H15 and H16": "1 C at 1.08 to 1.10 Å", "H12": "1 O at 0.98 Å, facing 1 O at 1.83 Å (O–H···O 170°)", "O": "1 H at 0.98 Å and 1 C at 1.43 Å"}, "lowest_mixture_of_other_formulas": [{"formula": "CH4", "space_group": "I-43m", "share_of_atoms": 0.583, "formation_energy_eV_per_atom": -0.258, "structure_is_from": "the Materials Project"}, {"formula": "C", "share_of_atoms": 0.317}, {"formula": "H2O", "space_group": "R-3", "share_of_atoms": 0.1, "formation_energy_eV_per_atom": -1.067, "structure_is_from": "the Materials Project"}], "energy_above_that_mixture_meV_per_atom": 136}, "measured": ["Measured at 298 K: a = 7.104 Å, b = 28.784 Å, c = 5.444 Å and β = 106.21° (Kakou-Yao and Aycard, Zeitschrift für Kristallographie - New Crystal Structures 215, 569, 2000; COD 8101374). The relaxed volume is 8.6% smaller. In the measured cell, the relaxed fractional coordinates put every atom but H within 0.14 Å of its measured place, and every H within 0.33 Å. A measured place of H is often rough, above all where it was found with X-rays, which hardly see H and put it too near the atom that it is bonded to."], "notes_on_the_results": {"notes": ["DFT reaches this structure both by itself and after a learned potential has taken the relaxation's first steps. No distortion of lower symmetry was looked for, except any that an order of spins or orbitals brings, so the crystal may be unstable against one.", "Its volume ends 9% smaller than in the measured structure from which it began. The calculation leaves out thermal and zero-point expansion.", "The strongest bonds, judged by their lengths, form separate C₁₃H₁₆O groups, and the shortest contact between those is H–O at 1.83 Å. Between atoms other than H it is O–O at 2.80 Å.", "No moments survive from a start with parallel spins.", "The band gap is indirect, from a point near k = (0.22, 0, −0.44) to the zone-boundary point k = (0.5, 0.5, 0). The least direct gap lies at a point near k = (0.08, 0.14, −0.46). Here k is in the reciprocal axes of the conventional cell."]}, "run_times": {"relaxation_and_ground_state": ["The learned potential PET-MAD, first guess at the structure, which DFT may not use (60 atoms): 23 s on 4 vCPUs (Intel Xeon).", "r²SCAN+rVV10 single point, 2 runs (60 atoms, 20 k-points, spin-polarised): 13 s each on 16 vCPUs (AMD EPYC).", "r²SCAN+rVV10 relaxation, 4 runs (60 atoms): from 16 s (15 k-points, 6 steps) to 30 s (96 k-points, 2 steps) on 16 vCPUs (AMD EPYC), summing to 99 s.", "r²SCAN+rVV10 single point with band energies, 3 runs (60 atoms, 20 k-points): from 14 s (bands at 15 k-points) to 24 s (bands at 59 k-points) on 16 vCPUs (AMD EPYC), summing to 59 s.", "Together these used 51 vCPU-minutes."]}}